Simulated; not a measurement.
{"material": "amorphous Al₆₇Si₂₁Y₁₂ oxide", "family": "amorphous high-κ oxides", "design": {"base": "Al", "second": "Y", "second_percent": 12, "third": "Si", "third_percent": 21, "fourth": null, "fourth_percent": 0, "nitrogen": 0}, "nominal_atomic_percent": {"Al": 25.72, "O": 61.61, "Si": 8.06, "Y": 4.61}, "method": "One cell of this glass, which learned potentials quenched from the melt and DFT then relaxed. One cell's values scatter about the glass's. Springs kept the hot anions from pairing. So fast a quench leaves more disorder than a real glass has, and the composition may really crystallise or unmix. VASP then calculated the cells in r²SCAN+rVV10 at one k-point, without spin. A cell counts as relaxed if no force is over 0.15 eV/Å. A learned potential proposes how the ions follow a strain or a field, and directions in which it slides are pinned. That can leave one cell's modulus a fifth too high. The moduli are Voigt's averages, an upper bound. Neighbours are counted within 1.32 times the cation's usual distance to its three nearest anions, and their means are over the cations. The mean bond length averages each kind of bond's median. The formation energy is from the elements' crystals and molecules, whose runs had their own cutoff and k-meshes, with no correction. The electrons' responses are plain r²SCAN's. The spectrum is of independent electrons on a finer mesh, with the empty bands raised by HSE06's shift. Tauc's line is fitted where α is 30,000 to 200,000 per cm, and no gap is given where it ends well below the cells' lowest transitions. The index is at 633 nm, from ε∞ in a finite field, with that spectrum's dispersion.", "check_against_measurements": {"summary": "Against measurements on dense films and bulk glasses of oxides and oxynitrides, this method's mean error, and its root-mean-square error in a change, were: density 1% low and 5% (45 cases); Young's modulus 18% low and 21% (29 cases); index 1% high and 3% (34 cases); dielectric constant κ 3% low and 37% (76 cases); Tauc gap 13% low and 23% (31 cases, and 1 with no value). Over amorphous materials of all sorts, they were 1% high and 2% for 50 bond lengths, and 1% high and 13% for 53 coordination numbers. No formation energy or thermal conductivity was compared.", "properties": {"density": {"bar": "met", "least_change_taken_as_resolved": "12%"}, "Young's modulus": {"bar": "missed, with an error in a change of 21% (23% among films), against a bar of 11% and 64% for predicting no change", "least_change_taken_as_resolved": "26%"}, "refractive index": {"bar": "missed, with an error in a change of 4.1% among films, against a bar of 3.5% and 19% for predicting no change", "least_change_taken_as_resolved": "7%"}, "dielectric constant κ": {"bar": "missed, with an error in a change of 37% (45% among films), against a bar of 15% and 90% for predicting no change", "least_change_taken_as_resolved": "57%"}, "Tauc gap": {"bar": "missed, with an error in a change of 23%, against a bar of 9% and 39% for predicting no change", "least_change_taken_as_resolved": "26%"}, "mean bond length": {"bar": "missed, with an error in a change of 2.7% among films, against a bar of 2% and 22% for predicting no change", "least_change_taken_as_resolved": "4%"}, "mean coordination number": {"bar": "missed, with an error in a change of 13% (15% among films), against a bar of 10% and 69% for predicting no change", "least_change_taken_as_resolved": "17%"}}}, "atoms_in_the_cell": {"Al": 26, "O": 61, "Si": 8, "Y": 4}, "density_g_per_cm3": 3.194, "youngs_modulus_gpa": 121.478, "mean_coordination": 4.526, "mean_bond_length_angstrom": 1.843, "formation_energy_ev_per_atom": -3.194, "bulk_modulus_gpa": 88.913, "shear_modulus_gpa": 47.74, "failures": [], "structure_from_the_learned_potential": {"cubic_cell_side_angstrom": 10.553, "positions_angstrom": {"Al": [[3.402, 6.399, 1.511], [6.496, 2.323, 6.997], [2.51, 1.027, 2.419], [7.282, 5.316, 8.108], [2.825, 5.606, 6.754], [5.154, 1.708, 9.61], [0.25, 4.526, 3.818], [7.605, 8.063, 4.597], [8.943, 5.8, 5.578], [5.588, 3.977, 1.443], [10.109, 3.962, 7.2], [9.912, 1.692, 2.973], [5.581, 0.761, 1.871], [2.753, 8.146, 7.623], [7.785, 4.252, 3.169], [2.588, 10.119, 5.191], [3.458, 4.446, 3.949], [2.012, 7.103, 4.199], [1.879, 9.122, 2.172], [2.172, 3.543, 8.801], [9.321, 1.483, 6.154], [5.352, 2.181, 4.143], [5.682, 10.209, 5.539], [6.015, 9.915, 8.753], [8.038, 10.532, 3.675], [0.48, 6.528, 1.773]], "O": [[10.443, 4.903, 5.544], [8.915, 0.57, 2.082], [8.211, 8.78, 3.097], [9.359, 3.362, 3.347], [6.493, 6.718, 7.611], [7.344, 4.944, 1.546], [4.15, 1.507, 2.763], [2.466, 1.314, 5.493], [0.379, 8.413, 1.616], [8.014, 5.643, 4.148], [6.018, 4.008, 7.892], [4.455, 3.481, 4.877], [1.351, 1.89, 8.825], [7.324, 7.531, 0.693], [9.585, 6.452, 0.74], [7.359, 9.787, 5.168], [6.054, 7.485, 5.148], [1.852, 10.357, 3.466], [0.555, 6.327, 3.548], [1.019, 2.041, 2.159], [2.738, 7.63, 2.693], [1.603, 8.527, 5.02], [8.651, 5.031, 7.127], [3.988, 4.852, 2.291], [5.679, 9.246, 7.105], [1.795, 3.58, 4.21], [5.529, 8.412, 9.52], [10.183, 2.787, 0.171], [6.395, 1.281, 8.425], [4.444, 0.156, 9.429], [6.274, 3.368, 3.032], [7.94, 2.516, 6.09], [6.496, 0.857, 3.365], [9.447, 10.5, 7.135], [0.248, 2.523, 6.151], [2.21, 9.727, 7.089], [1.867, 6.309, 0.642], [8.941, 7.541, 5.662], [4.022, 7.189, 6.892], [2.382, 3.784, 6.795], [10.103, 0.33, 9.686], [2.474, 10.403, 1.062], [2.327, 8.27, 9.301], [6.006, 9.745, 1.197], [5.64, 2.156, 0.693], [3.436, 5.188, 8.458], [4.825, 7.243, 1.196], [2.952, 5.833, 4.948], [7.962, 5.41, 9.644], [7.791, 9.777, 9.309], [10.012, 8.48, 8.641], [2.182, 3.512, 0.107], [5.574, 1.402, 5.8], [0.654, 4.565, 8.518], [0.548, 4.571, 1.971], [1.534, 6.857, 7.201], [9.398, 2.528, 8.192], [5.233, 4.681, 10.385], [4.215, 9.714, 4.833], [3.991, 2.837, 8.912], [9.505, 0.803, 4.488]], "Si": [[0.915, 3.318, 1.033], [8.014, 6.037, 0.524], [5.595, 7.614, 6.674], [9.229, 9.916, 8.648], [4.721, 4.314, 8.932], [5.804, 8.258, 0.509], [1.822, 2.726, 5.672], [10.344, 1.955, 9.339]], "Y": [[0.036, 8.637, 6.419], [8.908, 9.165, 1.114], [2.339, 10.43, 9.397], [0.744, 6.664, 9.352]]}}, "structure_relaxed_by_dft": {"cubic_cell_side_angstrom": 10.548, "positions_angstrom": {"Al": [[3.411, 6.395, 1.518], [6.477, 2.327, 6.982], [2.511, 1.04, 2.417], [7.283, 5.307, 8.102], [2.812, 5.605, 6.751], [5.157, 1.715, 9.604], [0.255, 4.519, 3.812], [7.606, 8.037, 4.591], [8.947, 5.796, 5.569], [5.586, 3.98, 1.444], [10.107, 3.965, 7.191], [9.908, 1.681, 2.98], [5.583, 0.767, 1.867], [2.757, 8.144, 7.629], [7.789, 4.247, 3.161], [2.592, 10.109, 5.184], [3.467, 4.438, 3.958], [2.019, 7.104, 4.202], [1.887, 9.129, 2.168], [2.17, 3.541, 8.796], [9.306, 1.488, 6.16], [5.368, 2.184, 4.142], [5.675, 10.195, 5.531], [5.995, 9.91, 8.746], [8.036, 10.513, 3.667], [0.487, 6.523, 1.776]], "O": [[10.446, 4.894, 5.54], [8.921, 0.552, 2.085], [8.217, 8.759, 3.096], [9.361, 3.354, 3.347], [6.482, 6.712, 7.634], [7.342, 4.946, 1.544], [4.153, 1.514, 2.763], [2.468, 1.308, 5.492], [0.395, 8.409, 1.607], [8.03, 5.646, 4.13], [6.009, 4.011, 7.888], [4.477, 3.486, 4.889], [1.339, 1.892, 8.818], [7.319, 7.529, 0.665], [9.574, 6.464, 0.759], [7.346, 9.764, 5.154], [6.065, 7.444, 5.156], [1.857, 10.361, 3.462], [0.568, 6.321, 3.549], [1.014, 2.045, 2.162], [2.739, 7.634, 2.693], [1.594, 8.529, 5.017], [8.649, 5.031, 7.115], [3.985, 4.845, 2.297], [5.677, 9.239, 7.097], [1.804, 3.576, 4.21], [5.498, 8.406, 9.511], [10.164, 2.792, 0.169], [6.383, 1.285, 8.408], [4.44, 0.162, 9.43], [6.276, 3.371, 3.029], [7.923, 2.523, 6.073], [6.502, 0.859, 3.359], [9.429, 10.498, 7.133], [0.248, 2.516, 6.152], [2.22, 9.724, 7.088], [1.876, 6.302, 0.649], [8.948, 7.536, 5.666], [4.017, 7.182, 6.891], [2.388, 3.777, 6.797], [10.076, 0.338, 9.684], [2.474, 10.412, 1.056], [2.318, 8.274, 9.303], [6.008, 9.747, 1.192], [5.639, 2.164, 0.693], [3.422, 5.192, 8.458], [4.833, 7.243, 1.213], [2.946, 5.826, 4.95], [7.978, 5.393, 9.633], [7.76, 9.774, 9.297], [9.997, 8.48, 8.653], [2.177, 3.503, 0.108], [5.566, 1.39, 5.791], [0.654, 4.563, 8.512], [0.534, 4.575, 1.968], [1.53, 6.862, 7.2], [9.383, 2.528, 8.173], [5.234, 4.692, 10.384], [4.216, 9.689, 4.824], [3.987, 2.845, 8.914], [9.494, 0.798, 4.496]], "Si": [[0.903, 3.32, 1.033], [8.011, 6.033, 0.517], [5.593, 7.603, 6.679], [9.204, 9.913, 8.646], [4.715, 4.328, 8.93], [5.799, 8.258, 0.504], [1.822, 2.719, 5.673], [10.323, 1.96, 9.33]], "Y": [[0.041, 8.641, 6.424], [8.916, 9.142, 1.11], [2.332, 10.433, 9.387], [0.751, 6.665, 9.355]]}}, "run_times": ["melt and quench on the learned potential PET-MAD-S 1.6 (with VASP's single points, to correct its pressure), 6 runs (99 atoms): 5,146 to 5,903 s each on 4 vCPUs (AMD EPYC).", "r²SCAN+rVV10 relaxation in VASP, 6 runs (99 atoms): 184 to 387 s each on 16 vCPUs (AMD EPYC, Intel Xeon).", "r²SCAN response to a field in VASP, 4 runs (99 atoms): 647 to 1,257 s each on 16 vCPUs (AMD EPYC, Intel Xeon).", "r²SCAN+rVV10 force constants in VASP, 4 runs (99 atoms): 446 to 618 s each on 16 vCPUs (AMD EPYC, Intel Xeon).", "r²SCAN+rVV10 elastic constants in VASP, 6 runs (99 atoms): 542 to 1,363 s each on 16 vCPUs (AMD EPYC, Intel Xeon).", "HSE06 levels in VASP, 4 runs (99 atoms): 88 to 236 s each on 16 vCPUs (AMD EPYC, Intel Xeon).", "r²SCAN optical spectrum in VASP, 4 runs (99 atoms): 543 to 859 s each on 16 vCPUs (AMD EPYC)."]}